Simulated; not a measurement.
{"series": "Ions by the loss of NO from Ir(CO)ₙ(NO), in the gas", "what_changes": "the number of CO ligands, n", "about": "These values are gathered from the members' own records, and the series may have further members that aren't given here. A pair of members is compared in the methods that have both. The methods disagree on it if two put it in opposite orders, each by more than any stated margin, and it's otherwise too close to tell if one is within that margin. Signs are counted likewise. A percentage is null where the mean size is within the margin. Agreement between methods doesn't show that they're right.", "quantities": [{"quantity": "the threshold at 0 K of dissociative attachment, with the electron on what is lost, in eV", "methods_and_checks": ["A threshold is the least energy that an electron has to bring for the parts at rest, with no barrier or resonance calculated, and a negative one means that the step gives out energy. Single points in PySCF, in a triple-zeta basis with diffuse functions (quadruple zeta for CCSD(T)), on ωB97X-D3(BJ) structures, with a shared spin–orbit shift and, unless the value is vertical, zero-point energy. A member may never have been made. Each ion has the lowest form that any start reached. Other isomers weren't searched for, and may lie lower. Thresholds of attachment aren't checked against measurements."], "members": [{"member": "e⁻ + Ir(NO) → Ir + NO⁻", "note": "ωB97M-V is 0.83 eV from CCSD(T) for this value, so the main value is unsure. CCSD(T) is unsure, since its triples move it by 0.89 eV for this value. Its own record has more doubts.", "ωB97M-V": 2.07, "PBE0-D3(BJ)": 2.46, "r²SCAN-D4": 2.89, "B2GP-PLYP-D3(BJ)": 3.34, "CCSD(T)": 2.91}, {"member": "e⁻ + Ir(CO)(NO) → Ir(CO) + NO⁻", "note": "ωB97M-V is 0.67 eV from CCSD(T) for this value, so the main value is unsure. CCSD(T) is unsure, since its triples move it by 0.71 eV for this value.", "ωB97M-V": 1.93, "PBE0-D3(BJ)": 2.39, "r²SCAN-D4": 2.73, "B2GP-PLYP-D3(BJ)": 2.95, "CCSD(T)": 2.6}, {"member": "e⁻ + Ir(CO)2(NO) → Ir(CO)2 + NO⁻", "note": "ωB97M-V is 0.51 eV from CCSD(T) for this value, so the main value is unsure. CCSD(T) is unsure, since its triples move it by 0.60 eV for this value.", "ωB97M-V": 1.58, "PBE0-D3(BJ)": 1.98, "r²SCAN-D4": 2.3, "B2GP-PLYP-D3(BJ)": 2.22, "CCSD(T)": 2.1}, {"member": "e⁻ + Ir(CO)3(NO) → Ir(CO)3 + NO⁻", "ωB97M-V": 1.62, "PBE0-D3(BJ)": 1.83, "r²SCAN-D4": 2.08, "B2GP-PLYP-D3(BJ)": 2.45}], "agreement": {"margin": 0.05, "all methods": {"on_each_member's_sign": {"agree": 4, "disagree": 0}, "on_each_pair's_order": {"agree": 5, "disagree": 1}}, "PBE0-D3(BJ) against ωB97M-V": {"on_each_member's_sign": {"agree": 4, "disagree": 0}, "on_each_pair's_order": {"agree": 5, "disagree": 0, "too_close_to_tell": 1}, "mean_difference": 0.365, "mean_absolute_difference_as_percent_of_the_mean_size": 20.3, "mean_absolute_difference_in_changes_between_members_as_percent_of_their_mean_size": 42.7}, "r²SCAN-D4 against ωB97M-V": {"on_each_member's_sign": {"agree": 4, "disagree": 0}, "on_each_pair's_order": {"agree": 5, "disagree": 0, "too_close_to_tell": 1}, "mean_difference": 0.7, "mean_absolute_difference_as_percent_of_the_mean_size": 38.9, "mean_absolute_difference_in_changes_between_members_as_percent_of_their_mean_size": 65.2}, "B2GP-PLYP-D3(BJ) against ωB97M-V": {"on_each_member's_sign": {"agree": 4, "disagree": 0}, "on_each_pair's_order": {"agree": 5, "disagree": 0, "too_close_to_tell": 1}, "mean_difference": 0.94, "mean_absolute_difference_as_percent_of_the_mean_size": 52.2, "mean_absolute_difference_in_changes_between_members_as_percent_of_their_mean_size": 116.9}, "CCSD(T) against ωB97M-V": {"on_each_member's_sign": {"agree": 3, "disagree": 0}, "on_each_pair's_order": {"agree": 3, "disagree": 0}, "mean_difference": 0.677, "mean_absolute_difference_as_percent_of_the_mean_size": 36.4, "mean_absolute_difference_in_changes_between_members_as_percent_of_their_mean_size": 65.3}}}, {"quantity": "the threshold at 0 K of dissociative ionisation, in eV", "methods_and_checks": ["A threshold is the least energy that an electron has to bring for the parts at rest, with no barrier or resonance calculated, and a negative one means that the step gives out energy. Single points in PySCF, in a triple-zeta basis with diffuse functions (quadruple zeta for CCSD(T)), on ωB97X-D3(BJ) structures, with a shared spin–orbit shift and, unless the value is vertical, zero-point energy. A member may never have been made. Each ion has the lowest form that any start reached. Other isomers weren't searched for, and may lie lower. The check that follows covers only the members that are marked as within it. On 16 measured thresholds of dissociative ionisation (of halomethanes, three hydrides and three carbonyls), ωB97M-V is off by a mean of 0.25 eV (2.1%), which passes the limit of 3% that was set beforehand, as do its trends."], "members": [{"member": "e⁻ + Ir(NO) → Ir⁺ + NO + 2 e⁻", "note": "The methods disagree on the spin of Ir⁺: the triplet is lower in ωB97M-V, by up to 0.13 eV. The relaxed Ir⁺ is taken as the quintet in every method. ωB97M-V is 0.54 eV from CCSD(T) for this value, so the main value is unsure. Its own record has more doubts.", "ωB97M-V": 11.05, "PBE0-D3(BJ)": 11.52, "r²SCAN-D4": 12.02, "B2GP-PLYP-D3(BJ)": 12.21, "CCSD(T)": 11.58}, {"member": "e⁻ + Ir(CO)(NO) → Ir(CO)⁺ + NO + 2 e⁻", "note": "ωB97M-V is 0.84 eV from CCSD(T) for this value, so the main value is unsure. CCSD(T) is unsure, since its triples move it by 1.07 eV for this value.", "ωB97M-V": 10.45, "PBE0-D3(BJ)": 11.15, "r²SCAN-D4": 11.76, "B2GP-PLYP-D3(BJ)": 11.77, "CCSD(T)": 11.29}, {"member": "e⁻ + Ir(CO)2(NO) → Ir(CO)2⁺ + NO + 2 e⁻", "note": "ωB97M-V is 0.37 eV from CCSD(T) for this value, so the main value is unsure. CCSD(T) is unsure, since its triples move it by 0.66 eV for this value. Its own record has more doubts.", "ωB97M-V": 10.17, "PBE0-D3(BJ)": 10.63, "r²SCAN-D4": 11.1, "B2GP-PLYP-D3(BJ)": 10.81, "CCSD(T)": 10.55}, {"member": "e⁻ + Ir(CO)3(NO) → Ir(CO)3⁺ + NO + 2 e⁻", "note": "ωB97M-V lies 0.54 eV outside the other functionals' range for this value, so the main value is unsure. In smaller compounds of transition metals where it did so, CCSD(T) usually lay towards the others.", "ωB97M-V": 9.27, "PBE0-D3(BJ)": 9.8, "r²SCAN-D4": 10.33, "B2GP-PLYP-D3(BJ)": 10.25}], "agreement": {"margin": 0.05, "all methods": {"on_each_member's_sign": {"agree": 4, "disagree": 0}, "on_each_pair's_order": {"agree": 6, "disagree": 0}}, "PBE0-D3(BJ) against ωB97M-V": {"on_each_member's_sign": {"agree": 4, "disagree": 0}, "on_each_pair's_order": {"agree": 6, "disagree": 0}, "mean_difference": 0.54, "mean_absolute_difference_as_percent_of_the_mean_size": 5.3, "mean_absolute_difference_in_changes_between_members_as_percent_of_their_mean_size": 13.9}, "r²SCAN-D4 against ωB97M-V": {"on_each_member's_sign": {"agree": 4, "disagree": 0}, "on_each_pair's_order": {"agree": 6, "disagree": 0}, "mean_difference": 1.07, "mean_absolute_difference_as_percent_of_the_mean_size": 10.4, "mean_absolute_difference_in_changes_between_members_as_percent_of_their_mean_size": 21.9}, "B2GP-PLYP-D3(BJ) against ωB97M-V": {"on_each_member's_sign": {"agree": 4, "disagree": 0}, "on_each_pair's_order": {"agree": 6, "disagree": 0}, "mean_difference": 1.03, "mean_absolute_difference_as_percent_of_the_mean_size": 10.0, "mean_absolute_difference_in_changes_between_members_as_percent_of_their_mean_size": 39.5}, "CCSD(T) against ωB97M-V": {"on_each_member's_sign": {"agree": 3, "disagree": 0}, "on_each_pair's_order": {"agree": 3, "disagree": 0}, "mean_difference": 0.583, "mean_absolute_difference_as_percent_of_the_mean_size": 5.5, "mean_absolute_difference_in_changes_between_members_as_percent_of_their_mean_size": 52.3}}}, {"quantity": "the threshold at 0 K of dissociative attachment, with the electron on what remains, in eV", "methods_and_checks": ["A threshold is the least energy that an electron has to bring for the parts at rest, with no barrier or resonance calculated, and a negative one means that the step gives out energy. Single points in PySCF, in a triple-zeta basis with diffuse functions (quadruple zeta for CCSD(T)), on ωB97X-D3(BJ) structures, with a shared spin–orbit shift and, unless the value is vertical, zero-point energy. A member may never have been made. Each ion has the lowest form that any start reached. Other isomers weren't searched for, and may lie lower. Thresholds of attachment aren't checked against measurements."], "members": [{"member": "e⁻ + Ir(NO) → Ir⁻ + NO", "note": "ωB97M-V is 0.47 eV from CCSD(T) for this value, so the main value is unsure. CCSD(T) is unsure, since its triples move it by 0.67 eV for this value. Its own record has more doubts.", "ωB97M-V": 0.79, "PBE0-D3(BJ)": 1.25, "r²SCAN-D4": 1.59, "B2GP-PLYP-D3(BJ)": 1.9, "CCSD(T)": 1.26}, {"member": "e⁻ + Ir(CO)(NO) → Ir(CO)⁻ + NO", "ωB97M-V": 1.14, "PBE0-D3(BJ)": 1.4, "r²SCAN-D4": 1.75, "B2GP-PLYP-D3(BJ)": 1.53, "CCSD(T)": 1.17}, {"member": "e⁻ + Ir(CO)2(NO) → Ir(CO)2⁻ + NO", "ωB97M-V": 0.07, "PBE0-D3(BJ)": 0.14, "r²SCAN-D4": 0.34, "B2GP-PLYP-D3(BJ)": -0.09, "CCSD(T)": -0.05}, {"member": "e⁻ + Ir(CO)3(NO) → Ir(CO)3⁻ + NO", "ωB97M-V": -0.7, "PBE0-D3(BJ)": -0.55, "r²SCAN-D4": -0.33, "B2GP-PLYP-D3(BJ)": -0.27}], "agreement": {"margin": 0.05, "all methods": {"on_each_member's_sign": {"agree": 3, "disagree": 1}, "on_each_pair's_order": {"agree": 5, "disagree": 1}}, "PBE0-D3(BJ) against ωB97M-V": {"on_each_member's_sign": {"agree": 4, "disagree": 0}, "on_each_pair's_order": {"agree": 6, "disagree": 0}, "mean_difference": 0.235, "mean_absolute_difference_as_percent_of_the_mean_size": 34.8, "mean_absolute_difference_in_changes_between_members_as_percent_of_their_mean_size": 20.5}, "r²SCAN-D4 against ωB97M-V": {"on_each_member's_sign": {"agree": 4, "disagree": 0}, "on_each_pair's_order": {"agree": 6, "disagree": 0}, "mean_difference": 0.513, "mean_absolute_difference_as_percent_of_the_mean_size": 75.9, "mean_absolute_difference_in_changes_between_members_as_percent_of_their_mean_size": 29.3}, "B2GP-PLYP-D3(BJ) against ωB97M-V": {"on_each_member's_sign": {"agree": 3, "disagree": 1}, "on_each_pair's_order": {"agree": 5, "disagree": 1}, "mean_difference": 0.443, "mean_absolute_difference_as_percent_of_the_mean_size": 77.4, "mean_absolute_difference_in_changes_between_members_as_percent_of_their_mean_size": 61.7}, "CCSD(T) against ωB97M-V": {"on_each_member's_sign": {"agree": 2, "disagree": 0, "too_close_to_tell": 1}, "on_each_pair's_order": {"agree": 2, "disagree": 1}, "mean_difference": 0.127, "mean_absolute_difference_as_percent_of_the_mean_size": 31.0, "mean_absolute_difference_in_changes_between_members_as_percent_of_their_mean_size": 55.1}}}]}